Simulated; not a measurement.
{"conductor": "Ir (fcc)", "boundary": "Σ73 (981)[-111] symmetric tilt boundary", "disorientation_deg": 11.6, "series": ["The resistance of grain boundaries in Ir (fcc): symmetric tilt about [-111]", "The resistance of the Σ73 (981)[-111] symmetric tilt boundary in cubic conductors"], "method": "Landauer transmission at zero bias between two semi-infinite perfect crystals, from plane-wave PAW DFT in our DFT code, in r²SCAN, PBEsol, LAK (the meta-GGA of Lebeda, Aschebrock and Kümmel) and PBEsol+SOC (with spin–orbit coupling), all on one structure. The junction's potential comes from a slab of 339 atoms, with about 15 Å or more of each crystal, k-points that span 38 Å or more, a Gaussian smearing of 0.1 eV and no search for lower electronic states. Each crystal's potential comes from a bulk run of its own. The plane waves fade out smoothly around 570 eV in r²SCAN, 330 eV in PBEsol, 570 eV in LAK and 330 eV in PBEsol+SOC. The conductance per area, G, is averaged over the electrons' energies at 300 K, with the atoms at rest, and is summed over 245 inequivalent k-points in r²SCAN, which the program refined. With G₁ and G₂ the perfect crystals' ballistic conductances, the specific resistance is 1/G − (1/G₁ + 1/G₂)/2, a formula that takes the arriving electrons' directions to be randomised. 1 fΩ m² is 10⁻¹⁵ Ω m². In r²SCAN, PBEsol, LAK and PBEsol+SOC we left out the program's second self-consistent run, at 300 K and on refined k-points.", "structure_found_by": "The clean boundary is flat, ordered and at 0 K. 1,664 trials on interatomic potentials, ranked by the learned potential PET-MAD, proposed its forms. r²SCAN relaxed the best in a periodic bicrystal, whose boundaries are about 12 Å apart, and this is the lowest that ended soundly, or the simplest that ties with it. It was then set between two perfect crystals at r²SCAN's lattice, which were held at the offset of that bicrystal's grains, and r²SCAN relaxed the 24 Å between them again, in a slab with about 7 Å or more of each.", "tests": "On 15 ordered grain boundaries in 11 conductors, 25 Å of each crystal in the slab changed the resistance by at most 0.5%. Relaxing a region about 10 Å thicker around each of those boundaries changed its resistance by at most 2%. As a second code, SIESTA with TBtrans repeated 200 of our smaller ordered boundaries in PBEsol, on the same structures and by the same formula. Of those, 95 had a guest, and 183 were drawn at random. It gave no result on 2 more. Our DFT code's whole resistance differed from SIESTA's by a median 1.3%, and by at most 20%.", "lab_check": "This method missed its lab check. As a share of what measured polycrystals show for each boundary crossed, which is itself uncertain by up to twofold, the median resistance of clean coincidence boundaries was about 90% in Al, 20% in Cu and 20% in Ni. Against less certain measurements it was about 50% in Au and 80% in Mo. Aluminium's coherent twin resisted 9 times as much as in its one measurement, in each of two programs. Earlier studies by this method missed too, as real boundaries in bulk metals resisted more than the calculated ones.", "doubts": ["Some of these results are doubtful; see the notes after them."], "results": {"r²SCAN": {"specific_resistance_fOhm_m2": 0.385, "conductance_per_fOhm_m2": 1.135, "perfect_crystal's_ballistic_conductance_per_fOhm_m2": 2.01, "percent_of_channels_reflected": 43.6, "program's_estimate_of_the_k_sum's_error_in_the_conductance_percent": 0.9}, "PBEsol": {"specific_resistance_fOhm_m2": 0.379, "conductance_per_fOhm_m2": 1.147, "perfect_crystal's_ballistic_conductance_per_fOhm_m2": 2.03, "percent_of_channels_reflected": 43.5, "program's_estimate_of_the_k_sum's_error_in_the_conductance_percent": 0.9}, "LAK": {"specific_resistance_fOhm_m2": 0.401, "conductance_per_fOhm_m2": 1.105, "perfect_crystal's_ballistic_conductance_per_fOhm_m2": 1.98, "percent_of_channels_reflected": 44.3, "program's_estimate_of_the_k_sum's_error_in_the_conductance_percent": 0.9}, "PBEsol+SOC": {"specific_resistance_fOhm_m2": 0.422, "conductance_per_fOhm_m2": 1.062, "perfect_crystal's_ballistic_conductance_per_fOhm_m2": 1.92, "percent_of_channels_reflected": 44.8, "program's_estimate_of_the_k_sum's_error_in_the_conductance_percent": 0.9}}, "range_across_methods_as_percent_of_their_mean": 10.6, "resistivity_that_one_such_boundary_across_a_line_every_10_nm_would_add_uOhm_cm": {"r²SCAN": 3.85, "PBEsol": 3.79, "LAK": 4.01, "PBEsol+SOC": 4.22}, "copper_calculated_likewise": {"boundary": "Σ73 (981)[-111] symmetric tilt boundary", "specific_resistance_fOhm_m2": {"r²SCAN": 0.0554, "PBEsol": 0.0554, "LAK": 0.0565}, "this_boundary's_over_that": {"r²SCAN": 6.9, "PBEsol": 6.8, "LAK": 7.1}}, "the_boundary": {"about": "In r²SCAN, for the clean boundary in the periodic bicrystal. A bond joins atoms within 3.28 Å. An atom is disturbed if its neighbours lie, as a root mean square, over a tenth of the shortest bond from their places in either grain.", "lattice_constants_A": [3.845, 3.845, 3.845], "energy_J_m2": 1.535, "excess_volume_A3_per_A2": 0.29, "repeat's_area_A2": 89.3, "the_boundary's_plane_is": "a mirror", "disturbed_atoms_per_nm2": 31.3, "net_bonds_missing_per_nm2": 17.9, "shortest_distances_A": {"bicrystal": {"Ir–Ir": 2.37}, "bulk": {"Ir–Ir": 2.72}}}, "its_electrons": {"method": "r²SCAN", "percent_reflected_at_0.15_eV_below_the_Fermi_level_at_it_and_0.15_eV_above": [44, 44, 43], "least_and_most_Bader_charge_e": {"between_the_crystals": {"Ir": [-0.05, 0.06]}, "in_the_lower_crystal": {"Ir": 0.0}}}, "structure": {"repeat_in_the_plane_A": [[6.6597, 0.0, 0.0], [-2.2199, 13.4116, 0.0]], "lower_crystal": {"fills_the_heights_below_A": 0.066, "vectors_A": [[-6.6597, 0.0, 0.0], [2.2199, -13.4116, 0.0], [-2.2199, 1.5616, 0.1591]], "atoms_A": [["Ir", -1.11, 12.631, 6.033]]}, "atoms_between_A": [["Ir", -1.111, 8.497, 0.141], ["Ir", 3.326, 10.059, 0.297], ["Ir", 1.109, 11.624, 0.457], ["Ir", -1.108, 13.184, 0.622], ["Ir", 5.552, 1.335, 0.787], ["Ir", 3.329, 2.892, 0.945], ["Ir", 1.106, 4.451, 1.101], ["Ir", 5.543, 6.012, 1.266], ["Ir", 3.325, 7.573, 1.415], ["Ir", 1.107, 9.137, 1.568], ["Ir", -1.11, 10.703, 1.728], ["Ir", 3.334, 12.267, 1.888], ["Ir", 3.334, 0.416, 2.054], ["Ir", 1.112, 1.972, 2.222], ["Ir", 5.548, 3.535, 2.381], ["Ir", 3.324, 5.094, 2.541], ["Ir", 1.102, 6.653, 2.687], ["Ir", -1.117, 8.221, 2.837], ["Ir", 3.327, 9.785, 2.988], ["Ir", 1.114, 11.35, 3.147], ["Ir", -1.105, 12.909, 3.338], ["Ir", 5.556, 1.059, 3.506], ["Ir", 3.334, 2.614, 3.665], ["Ir", 1.109, 4.169, 3.821], ["Ir", 5.546, 5.73, 3.975], ["Ir", 3.321, 7.293, 4.118], ["Ir", 1.102, 8.856, 4.26], ["Ir", -1.112, 10.422, 4.43], ["Ir", 3.333, 11.989, 4.591], ["Ir", 3.338, 0.141, 4.762], ["Ir", 1.121, 1.699, 4.947], ["Ir", 5.554, 3.259, 5.112], ["Ir", 3.326, 4.813, 5.258], ["Ir", 1.1, 6.37, 5.396], ["Ir", -1.125, 7.934, 5.533], ["Ir", 3.319, 9.503, 5.666], ["Ir", 1.108, 11.077, 5.815], ["Ir", -1.107, 12.64, 6.033], ["Ir", 5.565, 0.79, 6.21], ["Ir", 3.346, 2.344, 6.387], ["Ir", 1.118, 3.892, 6.543], ["Ir", 5.547, 5.462, 6.686], ["Ir", 3.314, 7.013, 6.811], ["Ir", 1.087, 8.582, 6.934], ["Ir", -1.124, 10.155, 7.107], ["Ir", 3.331, 11.718, 7.283], ["Ir", 1.131, 13.291, 7.473], ["Ir", 1.132, 1.436, 7.675], ["Ir", 5.568, 3.006, 7.842], ["Ir", 3.329, 4.539, 7.989], ["Ir", 1.097, 6.078, 8.114], ["Ir", -1.126, 7.654, 8.23], ["Ir", 3.309, 9.207, 8.329], ["Ir", 1.085, 10.805, 8.459], ["Ir", -1.126, 12.367, 8.732], ["Ir", 5.58, 0.52, 8.951], ["Ir", 3.368, 2.086, 9.107], ["Ir", 1.13, 3.627, 9.302], ["Ir", 5.539, 5.175, 9.438], ["Ir", 3.318, 6.71, 9.517], ["Ir", 1.082, 8.295, 9.602], ["Ir", -1.144, 9.869, 9.794], ["Ir", 3.338, 11.412, 9.927], ["Ir", 1.107, 13.035, 10.119], ["Ir", 1.185, 1.163, 10.356], ["Ir", 5.554, 2.74, 10.539], ["Ir", 3.329, 4.212, 10.824], ["Ir", 1.103, 5.802, 10.863], ["Ir", -1.124, 7.407, 10.915], ["Ir", 3.318, 8.951, 10.949], ["Ir", 1.037, 10.509, 11.017], ["Ir", 6.148, 0.916, 12.224], ["Ir", 3.479, 1.755, 12.224], ["Ir", 1.079, 8.137, 12.224], ["Ir", 3.335, 6.56, 12.224], ["Ir", 5.54, 4.951, 12.224], ["Ir", 1.125, 3.373, 12.224], ["Ir", 2.564, 12.383, 12.224], ["Ir", 4.66, 10.941, 12.224], ["Ir", -0.42, 12.795, 12.224], ["Ir", 1.037, 10.509, 13.432], ["Ir", 3.318, 8.951, 13.5], ["Ir", -1.124, 7.407, 13.534], ["Ir", 1.103, 5.802, 13.585], ["Ir", 3.329, 4.212, 13.625], ["Ir", 5.554, 2.74, 13.909], ["Ir", 1.185, 1.163, 14.093], ["Ir", 1.107, 13.035, 14.33], ["Ir", 3.338, 11.412, 14.522], ["Ir", -1.144, 9.869, 14.655], ["Ir", 1.082, 8.295, 14.846], ["Ir", 3.318, 6.71, 14.932], ["Ir", 5.539, 5.175, 15.01], ["Ir", 1.13, 3.627, 15.147], ["Ir", 3.368, 2.086, 15.342], ["Ir", 5.58, 0.52, 15.498], ["Ir", -1.126, 12.367, 15.717], ["Ir", 1.085, 10.805, 15.99], ["Ir", 3.309, 9.207, 16.12], ["Ir", -1.126, 7.654, 16.219], ["Ir", 1.097, 6.078, 16.335], ["Ir", 3.329, 4.539, 16.459], ["Ir", 5.568, 3.006, 16.607], ["Ir", 1.132, 1.436, 16.774], ["Ir", 1.131, 13.291, 16.976], ["Ir", 3.331, 11.718, 17.166], ["Ir", -1.124, 10.155, 17.342], ["Ir", 1.087, 8.582, 17.515], ["Ir", 3.314, 7.013, 17.638], ["Ir", 5.547, 5.462, 17.763], ["Ir", 1.118, 3.892, 17.906], ["Ir", 3.346, 2.344, 18.062], ["Ir", 5.565, 0.79, 18.239], ["Ir", -1.107, 12.64, 18.415], ["Ir", 1.108, 11.077, 18.634], ["Ir", 3.319, 9.503, 18.782], ["Ir", -1.125, 7.934, 18.916], ["Ir", 1.1, 6.37, 19.053], ["Ir", 3.326, 4.813, 19.19], ["Ir", 5.554, 3.259, 19.337], ["Ir", 1.121, 1.699, 19.502], ["Ir", 3.338, 0.141, 19.687], ["Ir", 3.333, 11.989, 19.858], ["Ir", -1.112, 10.422, 20.018], ["Ir", 1.102, 8.856, 20.188], ["Ir", 3.321, 7.293, 20.33], ["Ir", 5.546, 5.73, 20.473], ["Ir", 1.109, 4.169, 20.628], ["Ir", 3.334, 2.614, 20.783], ["Ir", 5.556, 1.059, 20.943], ["Ir", -1.105, 12.909, 21.111], ["Ir", 1.114, 11.35, 21.302], ["Ir", 3.327, 9.785, 21.461], ["Ir", -1.117, 8.221, 21.611], ["Ir", 1.102, 6.653, 21.762], ["Ir", 3.324, 5.094, 21.908], ["Ir", 5.548, 3.535, 22.068], ["Ir", 1.112, 1.972, 22.226], ["Ir", 3.334, 0.416, 22.395], ["Ir", 3.334, 12.267, 22.561], ["Ir", -1.11, 10.703, 22.72], ["Ir", 1.107, 9.137, 22.881], ["Ir", 3.325, 7.573, 23.034], ["Ir", 5.543, 6.012, 23.182], ["Ir", 1.106, 4.451, 23.347], ["Ir", 3.329, 2.892, 23.503], ["Ir", 5.552, 1.335, 23.662], ["Ir", -1.108, 13.184, 23.827], ["Ir", 1.109, 11.624, 23.991], ["Ir", 3.326, 10.059, 24.151], ["Ir", -1.111, 8.497, 24.308]], "upper_crystal": {"fills_the_heights_above_A": 24.383, "vectors_A": [[6.6597, 0.0, 0.0], [-2.2199, 13.4116, 0.0], [2.2199, -1.5616, 0.1591]], "atoms_A": [["Ir", 5.55, 0.781, 18.257]]}}, "notes_on_the_results": {"doubts": ["A lower candidate was set aside, since its grains had distorted to their middles or its relaxation hadn't ended.", "In the transmission's longer slab r²SCAN leaves a force of 0.12 eV/Å on a relaxed atom."]}, "run_times": ["r²SCAN relaxation between two leads, in our DFT code (239 atoms): 70 s on one H100.", "r²SCAN transmission in our DFT code (339 atoms): 614 s on one H100.", "PBEsol transmission in our DFT code (339 atoms): 445 s on one H100.", "LAK transmission in our DFT code (339 atoms): 542 s on one H100.", "PBEsol+SOC transmission in our DFT code (339 atoms): 5,314 s on one H100."]}